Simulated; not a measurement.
{"formula": "SrS", "space_group": "Fm-3m", "property": "Seebeck coefficient against doping and temperature", "of": {"carriers": "electrons"}, "method": {"name": "Boltzmann equation at a constant relaxation time, on r²SCAN's bands with spin–orbit coupling and without rVV10", "program": "The DFT code and BoltzTraP2 26.3.1"}, "notes": ["BoltzTraP2 interpolated the bands from 118 k-points that symmetry leaves distinct, and misses further points near the edges by about 1 meV.", "Each mass is that of one parabolic band with as many electrons and the same conductivity or Seebeck coefficient.", "While one sign of carrier conducts, the coefficient depends on how the relaxation time changes with energy, and not on its length. The second set of values has scattering in proportion to the density of states, which in doped crystals missed measurements by more, nearly always falling short, and sometimes had the wrong sign.", "The highest power factor is sought among the dopings of 10¹⁷ to 10²¹ per cm³ that give the coefficient the carriers' own sign, and leave the Fermi level within 0.5 eV of the gap.", "Doping only moves the Fermi level in the static crystal's bands, which is crude at 10²¹ per cm³. Phonon drag and polarons are left out, and whether the crystal can be so doped or so heated isn't calculated.", "The remaining notes are on the crystal's structure and ground state.", "The gap in r²SCAN+rVV10 is typically 20 to 30% too narrow, by our tests."], "caution": "Some of these results are doubtful; see the notes after them.", "structure": {"cell": {"a": 6.016}, "sites": [["Sr", "4a", 0, 0, 0], ["S", "4b", 0.5, 0.5, 0.5]], "relaxed_in": "r²SCAN+rVV10", "starting_structure": "a measured one from the Crystallography Open Database"}, "values": {"net_doping_per_cm3": [1e+18, 1e+19, 1e+20, 1e+21], "seebeck_coefficient_microvolt_per_K": {"300 K": [-497, -301, -126, -32], "600 K": [-587, -389, -200, -62], "900 K": [-640, -442, -249, -90]}, "seebeck_coefficient_with_scattering_by_density_of_states_microvolt_per_K": {"300 K": [-448, -255, -92, -19], "600 K": [-540, -343, -159, -39], "900 K": [-592, -395, -204, -59]}, "conductivity_over_relaxation_time_1e18_per_ohm_m_s": {"300 K": [0.067, 0.67, 6.6, 62], "600 K": [0.066, 0.65, 6.5, 61], "900 K": [0.064, 0.64, 6.4, 61]}, "fermi_level_above_the_conduction_band_bottom_eV": {"300 K": [-0.08, -0.02, 0.07, 0.34], "600 K": [-0.22, -0.1, 0.04, 0.33], "900 K": [-0.38, -0.2, -0.01, 0.32]}, "conductivity_mass_in_electron_masses": {"300 K": [0.42, 0.42, 0.43, 0.46], "600 K": [0.43, 0.43, 0.43, 0.46], "900 K": [0.44, 0.44, 0.44, 0.46]}, "seebeck_mass_in_electron_masses": {"300 K": [1.0, 1.0, 1.0, 1.1], "600 K": [1.0, 1.0, 1.0, 1.1], "900 K": [1.0, 1.0, 1.0, 1.1]}, "highest_power_factor_over_relaxation_time_1e10_W_per_m_K2_s": {"300 K": 10, "600 K": 29, "900 K": 52}, "doping_at_that_power_factor_per_cm3": {"300 K": 9e+19, "600 K": 3e+20, "900 K": 5e+20}, "seebeck_coefficient_at_that_power_factor_microvolt_per_K": {"300 K": -130, "600 K": -132, "900 K": -134}, "gap_of_these_bands_eV": 2.86}, "ground_state": {"method": "r²SCAN+rVV10", "program": "dft", "energy_above_hull_meV_per_atom": 0, "magnetic_order": "none"}, "notes_on_the_results": {"notes": ["The bands have a gap of 2.86 eV, against a gap of 2.90 eV without spin–orbit coupling.", "Within 0.3 eV of their bottom, the conduction bands have minima at X (3 valleys). Valleys with a barrier of under 15 meV between them count as one."], "on_the_method": {"known_error": "In our only tests with gaps over 1 eV in r²SCAN, on three oxides and TiCoSb, whose gaps reach 2.2 eV, it fell short of all 14 measured coefficients, typically by a third."}}, "run_times": {"this_property": ["r²SCAN single point, 2 runs (2 atoms): 4 s (9×9×9 k-mesh) and 6 s (6×6×6 k-mesh) on 4 vCPUs (AMD EPYC).", "r²SCAN single point with band energies, 2 runs (2 atoms, 6×6×6 k-mesh): 4 s (bands at 46 k-points) and 4 s (bands at 6 k-points) on 4 vCPUs (AMD EPYC).", "r²SCAN+SOC single point with band energies, 3 runs (2 atoms, 6×6×6 k-mesh): from 5 s (bands at 35 k-points) to 9 s (bands at 45 k-points) on 4 vCPUs (AMD EPYC), summing to 21 s.", "BoltzTraP2, band interpolation and Boltzmann transport (2 atoms, 4 bands, 118 irreducible k-points): 9 s on 4 vCPUs (AMD EPYC).", "BoltzTraP2, band interpolation and search for valleys (2 atoms, 4 bands, 118 irreducible k-points): 5 s on 4 vCPUs (AMD EPYC).", "Together these used 3.5 vCPU-minutes."]}}